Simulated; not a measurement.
{"formula": "Ca2CoTeO6", "space_group": "P2_1/c", "property": "lattice thermal conductivity", "of": {"temperature_K": 300}, "method": {"name": "the phonons' Boltzmann equation with three-phonon, four-phonon and isotope scattering but none by spins, and wave-like tunnelling between branches, on forces from r²SCAN+U", "program": "The DFT code, phono3py 4.13 and FourPhonon 1.3, with our own scripts for the force constants", "known_error": "In our test of r²SCAN near 300 K on 44 crystals that are bonded in three dimensions, it lay typically 13% above single crystals' measured values and 50% above polycrystals', and one in ten was off by a factor of 2. None of those was a metal or a magnet, or held hydrogen."}, "notes": ["The crystal is taken as perfectly ordered, and any mixing of its elements on one kind of site, as in a solid solution, would usually lower the conductivity, and greatly if their masses differ widely.", "The conductivity is a mean over directions, for the perfect lattice as it is at 0 K, whether or not that survives to this temperature.", "The force constants were fitted to the forces in 36 randomly displaced supercells, with Born charges found by perturbation theory with PBEsol+U, on the crystal as relaxed in that, with a U of 3.32 eV on Co.", "The strongest bonds set the cubic forces' share, which says little of a loosely held atom.", "The carriers' medians are weighted by the heat that each mode carries, and that of the free path needn't be the product of the other two. These medians follow whichever modes still carry the heat, so more scattering can raise them.", "Branches are counted from the lowest at each wavevector.", "The phonons' mesh has 315 wavevectors, and a listed mode's share of the heat is that of all its equivalent wavevectors together. The modes nearest Γ also stand for the longer waves that the mesh misses, so their shares, and those of the lowest frequencies, depend on the mesh.", "Tunnelling between branches is in the conductivity, and is left out of the shares of the heat and of the medians.", "The grains' walls are taken to scatter every phonon. The values by axis within one grain have the bulk crystal's tunnelling.", "An element's sites are numbered in the order in which the structure lists them.", "The heat capacity and the diffusivity too are the vibrations' alone.", "Wavevectors q are in the reciprocal axes of the conventional cell.", "The values leave out spin–orbit coupling.", "The remaining notes are on the crystal's structure and ground state.", "In our tests on oxides, the gap in r²SCAN with a U missed measured ones by 0.5 eV on average, and was about as often too wide as too narrow.", "r²SCAN+U can choose the wrong magnetic order, or give one to a crystal that really has none."], "values": {"conductivity_W_per_m_K": 5.1, "conductivity_by_axis_W_per_m_K": {"a": 4.9, "b": 4.8, "c": 5.1}, "principal_conductivities_W_per_m_K": [4.8, 4.8, 5.6], "isotopically_pure_conductivity_W_per_m_K": 5.1, "conductivity_in_100_nm_grains_W_per_m_K": 3.8, "conductivity_by_axis_within_one_100_nm_grain_W_per_m_K": {"a": 3.7, "b": 3.6, "c": 3.9}, "frequency_below_which_heat_is_carried_in_100_nm_grains_cm-1": {"50%": 90, "90%": 217}, "percent_of_heat_by_the_lowest_three_branches_in_100_nm_grains": 63, "lattice_thermal_diffusivity_mm2_per_s": 1.9, "isochoric_heat_capacity_MJ_per_m3_K": 2.74, "heat_carriers": {"median_free_path_nm": 24, "median_speed_km_per_s": 3.4, "median_lifetime_ps": 6.4, "percent_of_heat_capacity_that_carries_half_the_heat": 0.82}, "frequency_below_which_heat_is_carried_cm-1": {"50%": 79, "90%": 193}, "percent_of_heat_by_frequency_cm-1": {"0 to 50": 19, "50 to 100": 49, "100 to 150": 16, "150 to 200": 6, "200 to 250": 3, "250 to 300": 1, "over 300": 5}, "percent_of_heat_by_branch": {"1": 19, "2": 25, "3": 27, "4": 6, "5": 3, "6": 1, "7 to 60": 18}, "modes_that_carry_the_most_heat": [{"branch": 3, "at": "q = (1/9, 0, 0)", "equivalent_wavevectors": 2, "frequency_cm-1": 57, "speed_km_per_s": 6.7, "lifetime_ps": 21, "percent_of_heat": 3.9}, {"branch": 3, "at": "q = (1/9, 0, −1/5)", "equivalent_wavevectors": 2, "frequency_cm-1": 51, "speed_km_per_s": 6.4, "lifetime_ps": 19, "percent_of_heat": 3.1}, {"branch": 3, "at": "q = (0, 1/7, 1/5)", "equivalent_wavevectors": 4, "frequency_cm-1": 85, "speed_km_per_s": 6.6, "lifetime_ps": 9.4, "percent_of_heat": 3.1}, {"branch": 3, "at": "q = (0, 1/7, 0)", "equivalent_wavevectors": 2, "frequency_cm-1": 57, "speed_km_per_s": 6.5, "lifetime_ps": 15, "percent_of_heat": 3.0}, {"branch": 3, "at": "q = (1/9, 1/7, 0)", "equivalent_wavevectors": 4, "frequency_cm-1": 79, "speed_km_per_s": 6.3, "lifetime_ps": 8.5, "percent_of_heat": 2.6}, {"branch": 2, "at": "q = (0, 1/7, 0)", "equivalent_wavevectors": 2, "frequency_cm-1": 35, "speed_km_per_s": 4.1, "lifetime_ps": 28, "percent_of_heat": 2.3}, {"branch": 2, "at": "q = (0, 0, 1/5)", "equivalent_wavevectors": 2, "frequency_cm-1": 37, "speed_km_per_s": 4.1, "lifetime_ps": 27, "percent_of_heat": 2.0}, {"branch": 3, "at": "q = (1/9, 1/7, −1/5)", "equivalent_wavevectors": 4, "frequency_cm-1": 76, "speed_km_per_s": 6.2, "lifetime_ps": 6.5, "percent_of_heat": 1.9}], "heat_capacity_weighted_anharmonic_linewidth_percent_of_frequency": 2.1, "cubic_forces_at_classical_thermal_displacements_percent_of_harmonic": 14, "four_phonon_percent_of_heat_carrying_phonons_scattering": 9, "tunnelling_percent_of_conductivity": 9}, "structure": {"cell": {"a": 5.45, "b": 5.613, "c": 9.418, "beta": 125.03}, "sites": [["Ca", "4e", 0.2348, 0.0548, 0.7487], ["Co", "2a", 0, 0, 0], ["Te", "2d", 0.5, 0, 0.5], ["O", "4e", 0.1676, 0.1914, 0.454], ["O", "4e", 0.2607, 0.7168, 0.4468], ["O", "4e", 0.3568, 0.0331, 0.2602]], "relaxed_in": "r²SCAN+U (U = 2.3 eV on Co)", "starting_structure": "a calculated one from the Materials Project"}, "ground_state": {"method": "r²SCAN+U", "program": "dft", "energy_above_hull_meV_per_atom": 0, "magnetic_order": "antiferromagnetic"}, "notes_on_the_results": {"notes": ["The direction of the lowest principal value lies along b.", "The forces are those of the antiferromagnetic state that was calculated, at 0 K. Its spins or orbitals then have less symmetry than the crystal, so the fit averages the force constants over their domains, and misses the harmonic forces by 0.3%. Heat that the spins carry is left out, and so is their scattering of phonons. That scattering would lower the lattice's part, above all where the spins are disordered. In our test at 300 K, MnF₂, MnO and MnTe, and NiO and Fe₂O₃ with a U, came out at 0.7 to 1.4 times their measured conductivities, but Cr₂O₃ at 3.4 times.", "The conductivity would be 11% higher without four-phonon scattering, and unchanged in the relaxation-time approximation.", "Our own correction for the longest sound waves, which phono3py's mesh samples poorly, gives 15% of the conductivity.", "Tunnelling isn't calculated again for the mean values without four-phonon scattering, with one isotope of each element and in grains, but is held at 0.48 W/(m K).", "By the fitted force constants, the lowest optical mode at Γ is 105 cm⁻¹, moving the atoms mostly along a, with 45% of its kinetic energy on Te, 27% on O (14% on O1 and 10% on O2) and 25% on Ca; and the lowest mode of the waves that double the cell, at q = (0, 0, 1/2), is 75 cm⁻¹, moving the atoms mostly along a, with 38% of its kinetic energy on Te, 27% on O (10% on O1), 22% on Ca and 14% on Co.", "A separate calculation of its harmonic spectrum, by frozen waves, found no imaginary mode at its own wavevectors."]}, "run_times": {"this_property": ["Drawing of randomly displaced supercells: 4 s on 4 vCPUs (AMD EPYC).", "r²SCAN+U single point, 40 runs (spin-polarised): from 60 s (120 atoms, 4 k-points) to 9.5 min (200 atoms, 4 k-points) on 16 vCPUs (AMD EPYC), summing to 1.9 h.", "PBEsol+U single point, 3 runs (40 atoms, spin-polarised): from 17 s (24 k-points) to 40 s (90 k-points) on 16 vCPUs (AMD EPYC), summing to 75 s.", "PBEsol+U search for the lowest filling of the orbitals (40 atoms, 8 k-points, spin-polarised, light settings): 3.0 min on 4 vCPUs (AMD EPYC).", "PBEsol+U relaxation (40 atoms, 24 k-points, spin-polarised, 6 steps): 32 s on 16 vCPUs (AMD EPYC).", "PBEsol+U single point with band energies, 2 runs (40 atoms, 90 k-points, spin-polarised): 42 s (bands at 15 k-points) and 2.0 min (bands at 112 k-points) on 16 vCPUs (AMD EPYC).", "PBEsol+U DFPT permittivity and Born charges with their ground state (40 atoms, 36 k-points, 4×4×4 k-mesh for the field's response in a reduced basis, spin-polarised): 16 min on 16 vCPUs (AMD EPYC).", "phono3py and FourPhonon, phonon Boltzmann transport with three-phonon scattering and randomly sampled four-phonon processes, after a fit of force constants to given forces (20 atoms, 315 three-phonon q-points): 5.6 min on 16 vCPUs (AMD EPYC).", "Together these used 38 vCPU-hours."]}}